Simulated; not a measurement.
{"formula": "Rb2MgTe2", "space_group": "Ibam", "property": "refractive index and optical absorption", "method": {"name": "r²SCAN+rVV10 by independent particles, moved to HSE06's gap, without excitons, local fields, phonons or spin–orbit coupling", "program": "dft", "known_error": "In our tests on 54 crystals with direct gaps over 1.2 eV, it missed the refractive index measured below the gap by 3% on average, while Abbe numbers were about a quarter too high, and absorption near the edge was often only half the measured."}, "notes": ["If p, d or f levels of Te form a band edge, spin–orbit coupling mixes them, which can brighten a weak or forbidden transition, though not one that parity forbids.", "The onsets share the error of HSE06's gap. In our tests on 150 semiconductors to which it gave 1 to 4 eV, HSE06 missed the measured gap by 0.3 eV on average, and was up to about 1 eV too narrow in ionic ones.", "The remaining notes are on the crystal's structure and ground state.", "The gap in r²SCAN+rVV10 is typically 20 to 30% too narrow, by our tests."], "caution": "Some of these results are doubtful; see the notes after them.", "structure": {"cell": {"a": 7.701, "b": 14.654, "c": 7.117}, "sites": [["Rb", "8j", 0.1701, 0.355, 0], ["Mg", "4a", 0, 0, 0.25], ["Te", "8j", 0.1963, 0.1063, 0]], "relaxed_in": "r²SCAN+rVV10", "starting_structure": "a calculated one, made by putting other elements into a structure from the Materials Project or the Crystallography Open Database and relaxing it with the learned potential PET-OMat"}, "values": {"refractive_index_at_long_wavelengths": 2.05, "electronic_permittivity": 4.21, "refractive_index_at_589_nm": 2.17, "refractive_index_at_589_nm_by_polarisation": {"along a": 2.15, "along b": 2.15, "along c": 2.2}, "birefringence_at_long_wavelengths": 0.039, "birefringence_at_589_nm": 0.048, "abbe_number": 12, "onset_of_direct_absorption_at_1_per_μm_eV": 3.4, "onset_above_band_gap_eV": 0.29, "onset_of_direct_absorption_at_10_per_μm_eV": 4.04, "direct_absorption_at_589_nm_per_μm": 0, "efficiency_of_an_ideal_solar_cell_0.5_μm_thick_by_direct_absorption_percent": 1.6}, "ground_state": {"method": "r²SCAN+rVV10", "program": "dft", "energy_above_hull_meV_per_atom": 0, "magnetic_order": "none"}, "notes_on_the_results": {"notes": ["Every transition is moved up by 0.34 eV, which makes the least direct gap 3.34 eV, as in HSE06. The band gap in HSE06 is 3.10 eV, and without phonons nothing is absorbed between the two.", "The transition across r²SCAN+rVV10's least direct gap, at Γ, is forbidden or nearly so: its Kane energy 2|p|²/m is under 0.01 eV. The first transition at that point whose mean Kane energy is 1 eV or more lies 0.05 eV higher.", "The polarisations' onsets lie close together: their spread, from where one reaches 1 per μm to where all do, is 0.03 eV.", "Up to 10 eV, the mean ε₂, smoothed by 0.1 eV, has a peak of 9.8 at 5.3 eV.", "Sunlight (AM1.5G) offers 1.3 mA/cm² above the band gap of 3.10 eV, of which a film 500 nm thick on a mirror, with no reflection at its front, absorbs 0.6 by direct transitions. With only the radiative loss of a perfect absorber with that gap, a film's efficiency would be 1.6%.", "Spin–orbit coupling, which is left out, narrows the least direct gap by 0.26 eV, and may move the onsets by as much."]}, "run_times": {"this_property": ["HSE06 single point with band energies (10 atoms, 32 k-points, bands at 4 k-points): 13 s on 16 vCPUs (AMD EPYC).", "r²SCAN+rVV10 single point with independent-particle optics (10 atoms, 48 k-points, 128 bands, k·p interpolation between the k-points): 1.8 min on 4 vCPUs (Intel Xeon).", "r²SCAN+rVV10 single point with independent-particle optics (10 atoms, 48 k-points, 1 k-point for the optics, 27 empty bands): 52 s on 4 vCPUs (Intel Xeon).", "Together these used 14 vCPU-minutes."]}}